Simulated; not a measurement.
{"material": "amorphous Ho₂O₃ on 4H-SiC", "family": "amorphous insulators on GaN and silicon carbide", "design": {"channel": "4H-SiC", "host": "Ho", "guest": null, "share": 0.5, "nitrogen": 0}, "what": "one periodic stack of partly crystallised Ho₂O₃ and 4H-SiC(0001), with two interfaces", "formula": "Ho36C120H24O66Si120", "method": "Quenched from the melt with the learned potential PET-MAD, and partly relaxed in r²SCAN (our DFT code) with the channel's inner planes held. The barriers use this stack's line-up, HSE06 edges for the channel, and dielectric-dependent PBE0 edges for the vibrating glass. The channel is two mirrored halves, whose backs are capped with hydrogen and face each other across a gap.", "check_against_measurements": {"summary": "Barriers for holes were compared with 18 photoemission values from three groups, mostly of simple oxides on GaN. A change of insulator within one group's values was 0.63 eV off, against 1.03 eV for predicting no change, but among the metal oxides alone it was hardly better than predicting no change. Barriers for electrons failed the same check (1.6 eV off, no better than no change), and oxynitrides, the interface's own dipole and the other properties are unchecked.", "properties": {"barrier for holes": {"bar": "missed, with an error in a change of 0.63 eV, where 0.5 was allowed and predicting no change gives 1.03", "least_change_taken_as_resolved": "0.65 eV"}}, "failed": {"barrier for electrons": "an error in a change of 1.63 eV, against a bar of 0.50 and 1.60 for predicting no change"}}, "known_limit": "Against 12 measured cases on GaN and SiC, ten of this method's conduction edges were within about 0.8 eV, as often high as low. MgO's was about 3 eV too low, and that of an oxide of Al and Ti 1.5 eV too high. So a change in the barrier for electrons between insulators was no better than predicting none. Where our DFT code holds a lanthanide's 4f shell in the core, it uses pslibrary's PAW files with an added f projector. That projector was set by agreement with VASP, so a repeat in VASP isn't wholly independent.", "caveats": ["The learned potential treated Ho as Y. DFT has Ho with its 4f shell in the core, so the edges leave out any 4f levels.", "By our own rule, a cell is partly crystallised if its cations' strongest Bragg peak is over half a perfect crystal's. Glassy ones have 0.15 to 0.4 of it, and some lie between.", "The hybrid's gaps of these glasses can miss those of real films by about 2 eV either way. Silica's is 9.9 eV against a measured 8.9 (Afanas'ev and Stesmans, 2000), and MgO's barriers on GaN are 2.3 eV for holes and 0.1 for electrons, against a measured 1.2 and 2.8 (Supardan and colleagues, 2019)."], "caution": "Some of these results are doubtful; see the notes after them.", "quench_ps": 13.8, "partly_crystallised": true, "strongest_bragg_peak_of_the_cations": 0.532, "barriers_ev": {"electrons": -0.324, "holes": 2.431}, "r2scan_gap_at_one_k_point_ev": 1.86, "largest_force_left_ev_angstrom": 0.132, "structure_from_learned_potential": {"lattice_angstrom": [[9.228, 5.328, 0.0], [-9.228, 5.328, 0.0], [0.0, 0.0, 45.05]], "sites_fractional": [["Si", 0.0091, 0.5027, 0.6084], ["Si", 0.1667, 0.832, 0.6084], ["Si", 0.9965, 0.9997, 0.6096], ["Si", 0.1659, 0.33, 0.6086], ["Si", 0.3351, 0.6665, 0.6081], ["Si", 0.329, 0.1622, 0.6108], ["Si", 0.5051, 0.4987, 0.6095], ["Si", 0.6665, 0.8316, 0.6091], ["Si", 0.4961, 0.9991, 0.6086], ["Si", 0.6659, 0.3297, 0.608], ["Si", 0.8387, 0.6637, 0.6082], ["Si", 0.8279, 0.1639, 0.6094], ["C", 0.1701, 0.6683, 0.5937], ["C", 0.3309, 0.9995, 0.5947], ["C", 0.1653, 0.1637, 0.5951], ["C", 0.336, 0.4982, 0.5953], ["C", 0.5013, 0.8332, 0.5947], ["C", 0.4978, 0.3298, 0.5955], ["C", 0.6697, 0.6656, 0.5953], ["C", 0.8311, 0.9989, 0.595], ["C", 0.6642, 0.164, 0.5942], ["C", 0.8365, 0.4968, 0.5946], ["C", 0.0005, 0.8341, 0.5949], ["C", 0.999, 0.3308, 0.5951], ["Si", 0.1673, 0.6671, 0.5522], ["Si", 0.3328, 0.0003, 0.5528], ["Si", 0.1666, 0.1659, 0.5529], ["Si", 0.3339, 0.4995, 0.5529], ["Si", 0.5004, 0.8336, 0.5527], ["Si", 0.499, 0.3324, 0.553], ["Si", 0.667, 0.6665, 0.5528], ["Si", 0.8328, 0.9998, 0.5528], ["Si", 0.6662, 0.1661, 0.5525], ["Si", 0.8339, 0.4993, 0.5526], ["Si", 0.0002, 0.8339, 0.5527], ["Si", 0.9995, 0.3327, 0.5528], ["C", 0.1667, 0.5, 0.5386], ["C", 0.3333, 0.8333, 0.5386], ["C", 0.1667, 1.0, 0.5386], ["C", 0.3333, 0.3333, 0.5386], ["C", 0.5, 0.6667, 0.5386], ["C", 0.5, 0.1667, 0.5386], ["C", 0.6667, 0.5, 0.5386], ["C", 0.8333, 0.8333, 0.5386], ["C", 0.6667, 1.0, 0.5386], ["C", 0.8333, 0.3333, 0.5386], ["C", 0.0, 0.6667, 0.5386], ["C", 0.0, 0.1667, 0.5386], ["Si", 0.1667, 0.5, 0.4965], ["Si", 0.3333, 0.8333, 0.4965], ["Si", 0.1667, 1.0, 0.4965], ["Si", 0.3333, 0.3333, 0.4965], ["Si", 0.5, 0.6667, 0.4965], ["Si", 0.5, 0.1667, 0.4965], ["Si", 0.6667, 0.5, 0.4965], ["Si", 0.8333, 0.8333, 0.4965], ["Si", 0.6667, 1.0, 0.4965], ["Si", 0.8333, 0.3333, 0.4965], ["Si", 0.0, 0.6667, 0.4965], ["Si", 0.0, 0.1667, 0.4965], ["C", 0.1667, 0.6667, 0.4825], ["C", 0.3333, 0.0, 0.4825], ["C", 0.1667, 0.1667, 0.4825], ["C", 0.3333, 0.5, 0.4825], ["C", 0.5, 0.8333, 0.4825], ["C", 0.5, 0.3333, 0.4825], ["C", 0.6667, 0.6667, 0.4825], ["C", 0.8333, 0.0, 0.4825], ["C", 0.6667, 0.1667, 0.4825], ["C", 0.8333, 0.5, 0.4825], ["C", 0.0, 0.8333, 0.4825], ["C", 0.0, 0.3333, 0.4825], ["Si", 0.1667, 0.6667, 0.4406], ["Si", 0.3333, 0.0, 0.4406], ["Si", 0.1667, 0.1667, 0.4406], ["Si", 0.3333, 0.5, 0.4406], ["Si", 0.5, 0.8333, 0.4406], ["Si", 0.5, 0.3333, 0.4406], ["Si", 0.6667, 0.6667, 0.4406], ["Si", 0.8333, 0.0, 0.4406], ["Si", 0.6667, 0.1667, 0.4406], ["Si", 0.8333, 0.5, 0.4406], ["Si", 0.0, 0.8333, 0.4406], ["Si", 0.0, 0.3333, 0.4406], ["C", 1.0, 0.5, 0.4268], ["C", 0.1667, 0.8333, 0.4268], ["C", 0.0, 0.0, 0.4268], ["C", 0.1667, 0.3333, 0.4268], ["C", 0.3333, 0.6667, 0.4268], ["C", 0.3333, 0.1667, 0.4268], ["C", 0.5, 0.5, 0.4268], ["C", 0.6667, 0.8333, 0.4268], ["C", 0.5, 1.0, 0.4268], ["C", 0.6667, 0.3333, 0.4268], ["C", 0.8333, 0.6667, 0.4268], ["C", 0.8333, 0.1667, 0.4268], ["Si", 1.0, 0.5, 0.3847], ["Si", 0.1667, 0.8333, 0.3847], ["Si", 0.0, 0.0, 0.3847], ["Si", 0.1667, 0.3333, 0.3847], ["Si", 0.3333, 0.6667, 0.3847], ["Si", 0.3333, 0.1667, 0.3847], ["Si", 0.5, 0.5, 0.3847], ["Si", 0.6667, 0.8333, 0.3847], ["Si", 0.5, 1.0, 0.3847], ["Si", 0.6667, 0.3333, 0.3847], ["Si", 0.8333, 0.6667, 0.3847], ["Si", 0.8333, 0.1667, 0.3847], ["C", 0.1667, 0.6667, 0.3707], ["C", 0.3333, 0.0, 0.3707], ["C", 0.1667, 0.1667, 0.3707], ["C", 0.3333, 0.5, 0.3707], ["C", 0.5, 0.8333, 0.3707], ["C", 0.5, 0.3333, 0.3707], ["C", 0.6667, 0.6667, 0.3707], ["C", 0.8333, 0.0, 0.3707], ["C", 0.6667, 0.1667, 0.3707], ["C", 0.8333, 0.5, 0.3707], ["C", 0.0, 0.8333, 0.3707], ["C", 0.0, 0.3333, 0.3707], ["H", 0.1667, 0.6667, 0.347], ["H", 0.3333, 0.0, 0.347], ["H", 0.1667, 0.1667, 0.347], ["H", 0.3333, 0.5, 0.347], ["H", 0.5, 0.8333, 0.347], ["H", 0.5, 0.3333, 0.347], ["H", 0.6667, 0.6667, 0.347], ["H", 0.8333, 0.0, 0.347], ["H", 0.6667, 0.1667, 0.347], ["H", 0.8333, 0.5, 0.347], ["H", 0.0, 0.8333, 0.347], ["H", 0.0, 0.3333, 0.347], ["Si", 0.9966, 0.5067, 0.9989], ["Si", 0.164, 0.8365, 0.9998], ["Si", 0.0023, 0.0036, 0.9993], ["Si", 0.1666, 0.3367, 0.008], ["Si", 0.3301, 0.6693, 0.9965], ["Si", 0.3377, 0.1788, 0.0006], ["Si", 0.5025, 0.5041, 0.9981], ["Si", 0.6667, 0.8379, 0.9979], ["Si", 0.4959, 0.0051, 0.9996], ["Si", 0.6665, 0.3353, 0.9992], ["Si", 0.8312, 0.67, 0.0004], ["Si", 0.8349, 0.169, 0.9986], ["C", 0.1661, 0.6696, 0.0128], ["C", 0.3301, 0.005, 0.0139], ["C", 0.1665, 0.1699, 0.015], ["C", 0.3343, 0.5045, 0.0127], ["C", 0.4973, 0.8352, 0.0121], ["C", 0.5039, 0.3406, 0.0142], ["C", 0.6652, 0.6714, 0.0135], ["C", 0.8345, 0.0031, 0.0129], ["C", 0.6679, 0.1681, 0.0133], ["C", 0.8319, 0.5028, 0.0141], ["C", 0.9993, 0.8366, 0.0141], ["C", 0.9992, 0.3385, 0.0132], ["Si", 0.1668, 0.6677, 0.0552], ["Si", 0.3329, 0.0007, 0.0557], ["Si", 0.1665, 0.1663, 0.0569], ["Si", 0.3347, 0.5018, 0.056], ["Si", 0.4994, 0.8336, 0.0548], ["Si", 0.5016, 0.3352, 0.0557], ["Si", 0.6665, 0.6675, 0.0554], ["Si", 0.8327, 0.9997, 0.0552], ["Si", 0.6666, 0.1664, 0.0554], ["Si", 0.8329, 0.5007, 0.0557], ["Si", 0.9996, 0.8338, 0.0558], ["Si", 0.9989, 0.3342, 0.0564], ["C", 0.1667, 0.5, 0.0697], ["C", 0.3333, 0.8333, 0.0697], ["C", 0.1667, 1.0, 0.0697], ["C", 0.3333, 0.3333, 0.0697], ["C", 0.5, 0.6667, 0.0697], ["C", 0.5, 0.1667, 0.0697], ["C", 0.6667, 0.5, 0.0697], ["C", 0.8333, 0.8333, 0.0697], ["C", 0.6667, 1.0, 0.0697], ["C", 0.8333, 0.3333, 0.0697], ["C", 0.0, 0.6667, 0.0697], ["C", 0.0, 0.1667, 0.0697], ["Si", 0.1667, 0.5, 0.1118], ["Si", 0.3333, 0.8333, 0.1118], ["Si", 0.1667, 1.0, 0.1118], ["Si", 0.3333, 0.3333, 0.1118], ["Si", 0.5, 0.6667, 0.1118], ["Si", 0.5, 0.1667, 0.1118], ["Si", 0.6667, 0.5, 0.1118], ["Si", 0.8333, 0.8333, 0.1118], ["Si", 0.6667, 1.0, 0.1118], ["Si", 0.8333, 0.3333, 0.1118], ["Si", 0.0, 0.6667, 0.1118], ["Si", 0.0, 0.1667, 0.1118], ["C", 0.1667, 0.6667, 0.1258], ["C", 0.3333, 0.0, 0.1258], ["C", 0.1667, 0.1667, 0.1258], ["C", 0.3333, 0.5, 0.1258], ["C", 0.5, 0.8333, 0.1258], ["C", 0.5, 0.3333, 0.1258], ["C", 0.6667, 0.6667, 0.1258], ["C", 0.8333, 0.0, 0.1258], ["C", 0.6667, 0.1667, 0.1258], ["C", 0.8333, 0.5, 0.1258], ["C", 0.0, 0.8333, 0.1258], ["C", 0.0, 0.3333, 0.1258], ["Si", 0.1667, 0.6667, 0.1677], ["Si", 0.3333, 0.0, 0.1677], ["Si", 0.1667, 0.1667, 0.1677], ["Si", 0.3333, 0.5, 0.1677], ["Si", 0.5, 0.8333, 0.1677], ["Si", 0.5, 0.3333, 0.1677], ["Si", 0.6667, 0.6667, 0.1677], ["Si", 0.8333, 0.0, 0.1677], ["Si", 0.6667, 0.1667, 0.1677], ["Si", 0.8333, 0.5, 0.1677], ["Si", 0.0, 0.8333, 0.1677], ["Si", 0.0, 0.3333, 0.1677], ["C", 1.0, 0.5, 0.1815], ["C", 0.1667, 0.8333, 0.1815], ["C", 0.0, 0.0, 0.1815], ["C", 0.1667, 0.3333, 0.1815], ["C", 0.3333, 0.6667, 0.1815], ["C", 0.3333, 0.1667, 0.1815], ["C", 0.5, 0.5, 0.1815], ["C", 0.6667, 0.8333, 0.1815], ["C", 0.5, 1.0, 0.1815], ["C", 0.6667, 0.3333, 0.1815], ["C", 0.8333, 0.6667, 0.1815], ["C", 0.8333, 0.1667, 0.1815], ["Si", 1.0, 0.5, 0.2236], ["Si", 0.1667, 0.8333, 0.2236], ["Si", 0.0, 0.0, 0.2236], ["Si", 0.1667, 0.3333, 0.2236], ["Si", 0.3333, 0.6667, 0.2236], ["Si", 0.3333, 0.1667, 0.2236], ["Si", 0.5, 0.5, 0.2236], ["Si", 0.6667, 0.8333, 0.2236], ["Si", 0.5, 1.0, 0.2236], ["Si", 0.6667, 0.3333, 0.2236], ["Si", 0.8333, 0.6667, 0.2236], ["Si", 0.8333, 0.1667, 0.2236], ["C", 0.1667, 0.6667, 0.2376], ["C", 0.3333, 0.0, 0.2376], ["C", 0.1667, 0.1667, 0.2376], ["C", 0.3333, 0.5, 0.2376], ["C", 0.5, 0.8333, 0.2376], ["C", 0.5, 0.3333, 0.2376], ["C", 0.6667, 0.6667, 0.2376], ["C", 0.8333, 0.0, 0.2376], ["C", 0.6667, 0.1667, 0.2376], ["C", 0.8333, 0.5, 0.2376], ["C", 0.0, 0.8333, 0.2376], ["C", 0.0, 0.3333, 0.2376], ["H", 0.1667, 0.6667, 0.2613], ["H", 0.3333, 0.0, 0.2613], ["H", 0.1667, 0.1667, 0.2613], ["H", 0.3333, 0.5, 0.2613], ["H", 0.5, 0.8333, 0.2613], ["H", 0.5, 0.3333, 0.2613], ["H", 0.6667, 0.6667, 0.2613], ["H", 0.8333, 0.0, 0.2613], ["H", 0.6667, 0.1667, 0.2613], ["H", 0.8333, 0.5, 0.2613], ["H", 0.0, 0.8333, 0.2613], ["H", 0.0, 0.3333, 0.2613], ["Ho", 0.2872, 0.0295, 0.9372], ["O", 0.5037, 0.5164, 0.9625], ["O", 0.446, 0.2131, 0.8555], ["O", 0.6652, 0.8268, 0.6462], ["Ho", 0.4878, 0.7041, 0.7452], ["O", 0.8297, 0.3916, 0.7546], ["O", 0.6709, 0.8461, 0.9613], ["Ho", 0.3385, 0.4913, 0.6733], ["O", 0.2761, 0.5108, 0.7588], ["O", 0.3353, 0.6647, 0.6443], ["Ho", 0.3163, 0.9738, 0.8635], ["O", 0.4879, 0.9989, 0.6445], ["O", 0.6159, 0.4439, 0.8131], ["Ho", 0.951, 0.0907, 0.9271], ["Ho", 0.2616, 0.5269, 0.8077], ["O", 0.5062, 0.7139, 0.8041], ["O", 0.8751, 0.8565, 0.9103], ["Ho", 0.7836, 0.3696, 0.8015], ["O", 0.7508, 0.1179, 0.9087], ["O", 0.2672, 0.5958, 0.8565], ["O", 0.0345, 0.519, 0.6446], ["Ho", 0.9968, 0.149, 0.8062], ["O", 0.5024, 0.7174, 0.9079], ["O", 0.7264, 0.7109, 0.8501], ["O", 0.9834, 0.5065, 0.9627], ["O", 0.1568, 0.3919, 0.7034], ["O", 0.6646, 0.3269, 0.6443], ["O", 0.9115, 0.8007, 0.7063], ["O", 0.7663, 0.5263, 0.9082], ["O", 0.4348, 0.7199, 0.6988], ["Ho", 0.8547, 0.434, 0.6735], ["O", 0.4436, 0.469, 0.8768], ["O", 0.7077, 0.4907, 0.6976], ["O", 0.1385, 0.3006, 0.9096], ["O", 0.1636, 0.8284, 0.6449], ["Ho", 0.9861, 0.1915, 0.678], ["O", 0.5571, 0.1698, 0.7838], ["O", 0.0742, 0.7717, 0.8507], ["O", 0.0331, 0.4578, 0.8109], ["Ho", 0.8976, 0.9522, 0.7386], ["Ho", 0.9537, 0.8937, 0.8659], ["Ho", 0.3978, 0.2269, 0.8065], ["Ho", 0.7158, 0.6843, 0.8], ["O", 0.9907, 0.0051, 0.6461], ["Ho", 0.5402, 0.9568, 0.8021], ["O", 0.5424, 0.9269, 0.7535], ["O", 0.3202, 0.6574, 0.9605], ["O", 0.875, 0.2881, 0.7035], ["Ho", 0.0936, 0.8577, 0.8019], ["O", 0.7787, 0.1406, 0.8098], ["O", 0.2663, 0.1248, 0.765], ["O", 0.519, 0.5015, 0.6466], ["Ho", 0.9835, 0.6809, 0.9313], ["O", 0.5416, 0.9426, 0.852], ["O", 0.3072, 0.8892, 0.7938], ["O", 0.0259, 0.0216, 0.9638], ["O", 0.1644, 0.3272, 0.6449], ["Ho", 0.8447, 0.6014, 0.7361], ["O", 0.8569, 0.1845, 0.9625], ["Ho", 0.0397, 0.5519, 0.8572], ["O", 0.6713, 0.329, 0.9636], ["Ho", 0.2578, 0.5366, 0.9174], ["Ho", 0.6627, 0.6594, 0.9313], ["O", 0.8003, 0.3654, 0.8549], ["O", 0.0232, 0.5913, 0.7096], ["O", 0.1748, 0.0467, 0.8314], ["Ho", 0.5077, 0.7042, 0.8599], ["Ho", 0.2118, 0.7115, 0.6787], ["O", 0.0879, 0.0985, 0.709], ["Ho", 0.2397, 0.2525, 0.8695], ["O", 0.8993, 0.6512, 0.7857], ["Ho", 0.5501, 0.9223, 0.9289], ["Ho", 0.6331, 0.4478, 0.8646], ["Ho", 0.761, 0.1372, 0.8598], ["Ho", 0.7247, 0.1596, 0.7385], ["O", 0.3208, 0.1548, 0.6477], ["O", 0.4787, 0.0098, 0.9638], ["O", 0.8305, 0.6732, 0.9643], ["Ho", 0.0459, 0.4358, 0.7384], ["O", 0.9529, 0.1028, 0.8577], ["O", 0.1537, 0.8335, 0.9631], ["O", 0.8152, 0.1586, 0.6458], ["O", 0.3741, 0.9343, 0.9061], ["O", 0.769, 0.0003, 0.7094], ["Ho", 0.8159, 0.3377, 0.9318], ["Ho", 0.3757, 0.01, 0.7455], ["O", 0.2405, 0.32, 0.8177], ["O", 0.5481, 0.1364, 0.7107], ["Ho", 0.1186, 0.9575, 0.6779], ["O", 0.8503, 0.6559, 0.6444], ["O", 0.25, 0.8979, 0.7067], ["Ho", 0.7236, 0.6861, 0.6748], ["O", 0.0552, 0.5443, 0.9059], ["O", 0.4076, 0.3781, 0.706], ["O", 0.6932, 0.706, 0.7499], ["Ho", 0.5948, 0.9449, 0.6763], ["O", 0.9164, 0.9237, 0.7912], ["Ho", 0.504, 0.2775, 0.6798], ["O", 0.1816, 0.0411, 0.894], ["O", 0.9913, 0.2013, 0.7577], ["O", 0.3384, 0.2006, 0.9656], ["Ho", 0.2332, 0.2812, 0.7373]]}, "structure_after_r2scan": {"lattice_angstrom": [[9.228, 5.328, 0.0], [-9.228, 5.328, 0.0], [0.0, 0.0, 45.05]], "sites_fractional": [["Si", 0.006, 0.5019, 0.6086], ["Si", 0.1696, 0.8316, 0.6086], ["Si", 0.0, 0.0009, 0.6087], ["Si", 0.1656, 0.3304, 0.6077], ["Si", 0.3358, 0.6661, 0.6089], ["Si", 0.3302, 0.1628, 0.6096], ["Si", 0.5038, 0.4975, 0.6088], ["Si", 0.6679, 0.831, 0.6103], ["Si", 0.5007, 0.001, 0.6098], ["Si", 0.6657, 0.3309, 0.6077], ["Si", 0.8408, 0.6688, 0.6085], ["Si", 0.8324, 0.1691, 0.6089], ["C", 0.1701, 0.6666, 0.5943], ["C", 0.3342, 0.9991, 0.595], ["C", 0.1664, 0.1651, 0.5944], ["C", 0.3359, 0.4988, 0.5954], ["C", 0.5025, 0.8334, 0.5958], ["C", 0.4987, 0.3305, 0.5948], ["C", 0.6701, 0.6662, 0.5956], ["C", 0.8321, 0.9997, 0.5958], ["C", 0.6663, 0.1656, 0.5943], ["C", 0.8361, 0.4997, 0.5952], ["C", 0.0038, 0.8354, 0.5947], ["C", 0.0007, 0.3335, 0.5944], ["Si", 0.1674, 0.6667, 0.5525], ["Si", 0.3335, 0.9999, 0.5529], ["Si", 0.1666, 0.1661, 0.5526], ["Si", 0.3339, 0.4997, 0.5528], ["Si", 0.5006, 0.8336, 0.5532], ["Si", 0.4992, 0.3325, 0.5527], ["Si", 0.6672, 0.6667, 0.553], ["Si", 0.8326, 0.9998, 0.5531], ["Si", 0.6663, 0.1661, 0.5526], ["Si", 0.8339, 0.4999, 0.5528], ["Si", 0.0009, 0.834, 0.5527], ["Si", 0.9998, 0.3333, 0.5525], ["C", 0.1667, 0.5, 0.5386], ["C", 0.3333, 0.8333, 0.5386], ["C", 0.1667, 1.0, 0.5386], ["C", 0.3333, 0.3333, 0.5386], ["C", 0.5, 0.6667, 0.5386], ["C", 0.5, 0.1667, 0.5386], ["C", 0.6667, 0.5, 0.5386], ["C", 0.8333, 0.8333, 0.5386], ["C", 0.6667, 1.0, 0.5386], ["C", 0.8333, 0.3333, 0.5386], ["C", 0.0, 0.6667, 0.5386], ["C", 0.0, 0.1667, 0.5386], ["Si", 0.1667, 0.5, 0.4965], ["Si", 0.3333, 0.8333, 0.4965], ["Si", 0.1667, 1.0, 0.4965], ["Si", 0.3333, 0.3333, 0.4965], ["Si", 0.5, 0.6667, 0.4965], ["Si", 0.5, 0.1667, 0.4965], ["Si", 0.6667, 0.5, 0.4965], ["Si", 0.8333, 0.8333, 0.4965], ["Si", 0.6667, 1.0, 0.4965], ["Si", 0.8333, 0.3333, 0.4965], ["Si", 0.0, 0.6667, 0.4965], ["Si", 0.0, 0.1667, 0.4965], ["C", 0.1667, 0.6667, 0.4825], ["C", 0.3333, 0.0, 0.4825], ["C", 0.1667, 0.1667, 0.4825], ["C", 0.3333, 0.5, 0.4825], ["C", 0.5, 0.8333, 0.4825], ["C", 0.5, 0.3333, 0.4825], ["C", 0.6667, 0.6667, 0.4825], ["C", 0.8333, 0.0, 0.4825], ["C", 0.6667, 0.1667, 0.4825], ["C", 0.8333, 0.5, 0.4825], ["C", 0.0, 0.8333, 0.4825], ["C", 0.0, 0.3333, 0.4825], ["Si", 0.1667, 0.6667, 0.4406], ["Si", 0.3333, 0.0, 0.4406], ["Si", 0.1667, 0.1667, 0.4406], ["Si", 0.3333, 0.5, 0.4406], ["Si", 0.5, 0.8333, 0.4406], ["Si", 0.5, 0.3333, 0.4406], ["Si", 0.6667, 0.6667, 0.4406], ["Si", 0.8333, 0.0, 0.4406], ["Si", 0.6667, 0.1667, 0.4406], ["Si", 0.8333, 0.5, 0.4406], ["Si", 0.0, 0.8333, 0.4406], ["Si", 0.0, 0.3333, 0.4406], ["C", 1.0, 0.5, 0.4268], ["C", 0.1667, 0.8333, 0.4268], ["C", 0.0, 0.0, 0.4268], ["C", 0.1667, 0.3333, 0.4268], ["C", 0.3333, 0.6667, 0.4268], ["C", 0.3333, 0.1667, 0.4268], ["C", 0.5, 0.5, 0.4268], ["C", 0.6667, 0.8333, 0.4268], ["C", 0.5, 1.0, 0.4268], ["C", 0.6667, 0.3333, 0.4268], ["C", 0.8333, 0.6667, 0.4268], ["C", 0.8333, 0.1667, 0.4268], ["Si", 1.0, 0.5, 0.3847], ["Si", 0.1667, 0.8333, 0.3847], ["Si", 0.0, 0.0, 0.3847], ["Si", 0.1667, 0.3333, 0.3847], ["Si", 0.3333, 0.6667, 0.3847], ["Si", 0.3333, 0.1667, 0.3847], ["Si", 0.5, 0.5, 0.3847], ["Si", 0.6667, 0.8333, 0.3847], ["Si", 0.5, 1.0, 0.3847], ["Si", 0.6667, 0.3333, 0.3847], ["Si", 0.8333, 0.6667, 0.3847], ["Si", 0.8333, 0.1667, 0.3847], ["C", 0.1667, 0.6667, 0.3707], ["C", 0.3333, 0.0, 0.3707], ["C", 0.1667, 0.1667, 0.3707], ["C", 0.3333, 0.5, 0.3707], ["C", 0.5, 0.8333, 0.3707], ["C", 0.5, 0.3333, 0.3707], ["C", 0.6667, 0.6667, 0.3707], ["C", 0.8333, 0.0, 0.3707], ["C", 0.6667, 0.1667, 0.3707], ["C", 0.8333, 0.5, 0.3707], ["C", 0.0, 0.8333, 0.3707], ["C", 0.0, 0.3333, 0.3707], ["H", 0.1667, 0.6667, 0.347], ["H", 0.3333, 0.0, 0.347], ["H", 0.1667, 0.1667, 0.347], ["H", 0.3333, 0.5, 0.347], ["H", 0.5, 0.8333, 0.347], ["H", 0.5, 0.3333, 0.347], ["H", 0.6667, 0.6667, 0.347], ["H", 0.8333, 0.0, 0.347], ["H", 0.6667, 0.1667, 0.347], ["H", 0.8333, 0.5, 0.347], ["H", 0.0, 0.8333, 0.347], ["H", 0.0, 0.3333, 0.347], ["Si", 0.9949, 0.5014, 0.9996], ["Si", 0.1621, 0.8322, 0.9997], ["Si", 0.0003, 0.9999, 0.999], ["Si", 0.1659, 0.3334, 0.0078], ["Si", 0.3272, 0.6635, 0.9963], ["Si", 0.3359, 0.1735, 0.9996], ["Si", 0.5, 0.4999, 0.9979], ["Si", 0.6645, 0.8337, 0.9977], ["Si", 0.4946, 0.9999, 0.9986], ["Si", 0.6648, 0.3318, 0.9987], ["Si", 0.8306, 0.6668, 0.0], ["Si", 0.8341, 0.1654, 0.9988], ["C", 0.1644, 0.6659, 0.0127], ["C", 0.3296, 0.0009, 0.0133], ["C", 0.1656, 0.1666, 0.0145], ["C", 0.3332, 0.5014, 0.0129], ["C", 0.4956, 0.8313, 0.0117], ["C", 0.5016, 0.3361, 0.0136], ["C", 0.6644, 0.6679, 0.013], ["C", 0.8326, 0.9994, 0.0128], ["C", 0.666, 0.1647, 0.0127], ["C", 0.8302, 0.4995, 0.0139], ["C", 0.998, 0.8334, 0.0138], ["C", 0.9982, 0.3348, 0.0135], ["Si", 0.1665, 0.667, 0.0552], ["Si", 0.3329, 0.0001, 0.0553], ["Si", 0.1665, 0.1659, 0.0567], ["Si", 0.3343, 0.5011, 0.0561], ["Si", 0.4989, 0.8328, 0.0546], ["Si", 0.5012, 0.3342, 0.0554], ["Si", 0.6664, 0.6668, 0.0551], ["Si", 0.8323, 0.999, 0.0551], ["Si", 0.6661, 0.1655, 0.055], ["Si", 0.8325, 0.5001, 0.0556], ["Si", 0.9993, 0.8331, 0.0556], ["Si", 0.999, 0.3336, 0.0565], ["C", 0.1667, 0.5, 0.0697], ["C", 0.3333, 0.8333, 0.0697], ["C", 0.1667, 1.0, 0.0697], ["C", 0.3333, 0.3333, 0.0697], ["C", 0.5, 0.6667, 0.0697], ["C", 0.5, 0.1667, 0.0697], ["C", 0.6667, 0.5, 0.0697], ["C", 0.8333, 0.8333, 0.0697], ["C", 0.6667, 1.0, 0.0697], ["C", 0.8333, 0.3333, 0.0697], ["C", 0.0, 0.6667, 0.0697], ["C", 0.0, 0.1667, 0.0697], ["Si", 0.1667, 0.5, 0.1118], ["Si", 0.3333, 0.8333, 0.1118], ["Si", 0.1667, 1.0, 0.1118], ["Si", 0.3333, 0.3333, 0.1118], ["Si", 0.5, 0.6667, 0.1118], ["Si", 0.5, 0.1667, 0.1118], ["Si", 0.6667, 0.5, 0.1118], ["Si", 0.8333, 0.8333, 0.1118], ["Si", 0.6667, 1.0, 0.1118], ["Si", 0.8333, 0.3333, 0.1118], ["Si", 0.0, 0.6667, 0.1118], ["Si", 0.0, 0.1667, 0.1118], ["C", 0.1667, 0.6667, 0.1258], ["C", 0.3333, 0.0, 0.1258], ["C", 0.1667, 0.1667, 0.1258], ["C", 0.3333, 0.5, 0.1258], ["C", 0.5, 0.8333, 0.1258], ["C", 0.5, 0.3333, 0.1258], ["C", 0.6667, 0.6667, 0.1258], ["C", 0.8333, 0.0, 0.1258], ["C", 0.6667, 0.1667, 0.1258], ["C", 0.8333, 0.5, 0.1258], ["C", 0.0, 0.8333, 0.1258], ["C", 0.0, 0.3333, 0.1258], ["Si", 0.1667, 0.6667, 0.1677], ["Si", 0.3333, 0.0, 0.1677], ["Si", 0.1667, 0.1667, 0.1677], ["Si", 0.3333, 0.5, 0.1677], ["Si", 0.5, 0.8333, 0.1677], ["Si", 0.5, 0.3333, 0.1677], ["Si", 0.6667, 0.6667, 0.1677], ["Si", 0.8333, 0.0, 0.1677], ["Si", 0.6667, 0.1667, 0.1677], ["Si", 0.8333, 0.5, 0.1677], ["Si", 0.0, 0.8333, 0.1677], ["Si", 0.0, 0.3333, 0.1677], ["C", 1.0, 0.5, 0.1815], ["C", 0.1667, 0.8333, 0.1815], ["C", 0.0, 0.0, 0.1815], ["C", 0.1667, 0.3333, 0.1815], ["C", 0.3333, 0.6667, 0.1815], ["C", 0.3333, 0.1667, 0.1815], ["C", 0.5, 0.5, 0.1815], ["C", 0.6667, 0.8333, 0.1815], ["C", 0.5, 1.0, 0.1815], ["C", 0.6667, 0.3333, 0.1815], ["C", 0.8333, 0.6667, 0.1815], ["C", 0.8333, 0.1667, 0.1815], ["Si", 1.0, 0.5, 0.2236], ["Si", 0.1667, 0.8333, 0.2236], ["Si", 0.0, 0.0, 0.2236], ["Si", 0.1667, 0.3333, 0.2236], ["Si", 0.3333, 0.6667, 0.2236], ["Si", 0.3333, 0.1667, 0.2236], ["Si", 0.5, 0.5, 0.2236], ["Si", 0.6667, 0.8333, 0.2236], ["Si", 0.5, 1.0, 0.2236], ["Si", 0.6667, 0.3333, 0.2236], ["Si", 0.8333, 0.6667, 0.2236], ["Si", 0.8333, 0.1667, 0.2236], ["C", 0.1667, 0.6667, 0.2376], ["C", 0.3333, 0.0, 0.2376], ["C", 0.1667, 0.1667, 0.2376], ["C", 0.3333, 0.5, 0.2376], ["C", 0.5, 0.8333, 0.2376], ["C", 0.5, 0.3333, 0.2376], ["C", 0.6667, 0.6667, 0.2376], ["C", 0.8333, 0.0, 0.2376], ["C", 0.6667, 0.1667, 0.2376], ["C", 0.8333, 0.5, 0.2376], ["C", 0.0, 0.8333, 0.2376], ["C", 0.0, 0.3333, 0.2376], ["H", 0.1667, 0.6667, 0.2613], ["H", 0.3333, 0.0, 0.2613], ["H", 0.1667, 0.1667, 0.2613], ["H", 0.3333, 0.5, 0.2613], ["H", 0.5, 0.8333, 0.2613], ["H", 0.5, 0.3333, 0.2613], ["H", 0.6667, 0.6667, 0.2613], ["H", 0.8333, 0.0, 0.2613], ["H", 0.6667, 0.1667, 0.2613], ["H", 0.8333, 0.5, 0.2613], ["H", 0.0, 0.8333, 0.2613], ["H", 0.0, 0.3333, 0.2613], ["Ho", 0.284, 0.0126, 0.9364], ["O", 0.4981, 0.5088, 0.9622], ["O", 0.4171, 0.1777, 0.8554], ["O", 0.6653, 0.8191, 0.6478], ["Ho", 0.4715, 0.6744, 0.747], ["O", 0.8161, 0.3543, 0.7543], ["O", 0.6655, 0.8373, 0.961], ["Ho", 0.3294, 0.4676, 0.6741], ["O", 0.2624, 0.4727, 0.7588], ["O", 0.3376, 0.6627, 0.6456], ["Ho", 0.2918, 0.9402, 0.8628], ["O", 0.5027, 0.0046, 0.6461], ["O", 0.6034, 0.4074, 0.813], ["Ho", 0.9396, 0.0767, 0.9273], ["Ho", 0.2486, 0.4869, 0.8083], ["O", 0.4896, 0.6814, 0.8032], ["O", 0.839, 0.8551, 0.909], ["Ho", 0.777, 0.3418, 0.8017], ["O", 0.7392, 0.1026, 0.9091], ["O", 0.2564, 0.5694, 0.8553], ["O", 0.0193, 0.5108, 0.6454], ["Ho", 0.9862, 0.1053, 0.8074], ["O", 0.4885, 0.6888, 0.9076], ["O", 0.7124, 0.6767, 0.8491], ["O", 0.9795, 0.4941, 0.963], ["O", 0.1433, 0.3582, 0.703], ["O", 0.662, 0.3278, 0.644], ["O", 0.8858, 0.7607, 0.7074], ["O", 0.7701, 0.5278, 0.9066], ["O", 0.4025, 0.679, 0.7007], ["Ho", 0.8418, 0.3794, 0.6743], ["O", 0.4316, 0.44, 0.8741], ["O", 0.698, 0.452, 0.6967], ["O", 0.1346, 0.2789, 0.9089], ["O", 0.1672, 0.82, 0.6451], ["Ho", 0.9902, 0.1718, 0.6754], ["O", 0.5538, 0.1428, 0.7822], ["O", 0.0545, 0.7385, 0.8508], ["O", 0.0257, 0.4359, 0.8107], ["Ho", 0.8759, 0.9162, 0.7391], ["Ho", 0.9332, 0.8659, 0.8674], ["Ho", 0.3891, 0.1816, 0.8062], ["Ho", 0.6994, 0.6456, 0.7993], ["O", 0.9973, 0.005, 0.6453], ["Ho", 0.5261, 0.933, 0.8042], ["O", 0.4828, 0.879, 0.7565], ["O", 0.3126, 0.6449, 0.9602], ["O", 0.8589, 0.2339, 0.7056], ["Ho", 0.0729, 0.8242, 0.8046], ["O", 0.7656, 0.1086, 0.8094], ["O", 0.2586, 0.0955, 0.7641], ["O", 0.5127, 0.4958, 0.646], ["Ho", 0.9851, 0.6566, 0.9329], ["O", 0.5459, 0.9105, 0.8528], ["O", 0.312, 0.9189, 0.8102], ["O", 0.0193, 0.0128, 0.9634], ["O", 0.1596, 0.3249, 0.6442], ["Ho", 0.8271, 0.5599, 0.7359], ["O", 0.8577, 0.18, 0.9625], ["Ho", 0.0291, 0.5234, 0.8577], ["O", 0.6702, 0.3255, 0.9628], ["Ho", 0.2546, 0.514, 0.9184], ["Ho", 0.6637, 0.65, 0.9317], ["O", 0.7901, 0.3395, 0.8542], ["O", 0.0032, 0.5463, 0.7097], ["O", 0.1202, 0.0067, 0.8317], ["Ho", 0.4968, 0.6756, 0.8598], ["Ho", 0.1865, 0.6771, 0.6781], ["O", 0.0624, 0.0589, 0.7082], ["Ho", 0.2271, 0.2233, 0.8687], ["O", 0.8841, 0.6131, 0.7858], ["Ho", 0.5409, 0.8999, 0.9278], ["Ho", 0.6235, 0.4277, 0.8637], ["Ho", 0.7521, 0.1112, 0.8601], ["Ho", 0.7006, 0.1205, 0.7404], ["O", 0.3228, 0.1571, 0.6459], ["O", 0.4773, 0.9979, 0.9623], ["O", 0.8323, 0.6673, 0.9636], ["Ho", 0.0289, 0.3914, 0.7391], ["O", 0.9359, 0.0761, 0.858], ["O", 0.1506, 0.8245, 0.9627], ["O", 0.8342, 0.1837, 0.6454], ["O", 0.3652, 0.9112, 0.905], ["O", 0.7076, 0.9313, 0.7164], ["Ho", 0.8115, 0.3182, 0.9327], ["Ho", 0.3587, 0.9824, 0.7421], ["O", 0.2249, 0.2817, 0.8182], ["O", 0.5312, 0.1009, 0.7107], ["Ho", 0.0696, 0.9007, 0.6775], ["O", 0.8587, 0.6803, 0.6452], ["O", 0.2226, 0.8634, 0.7058], ["Ho", 0.7011, 0.643, 0.6752], ["O", 0.0499, 0.5178, 0.9062], ["O", 0.3907, 0.3401, 0.704], ["O", 0.6696, 0.6601, 0.7505], ["Ho", 0.5562, 0.8919, 0.6779], ["O", 0.8972, 0.8822, 0.7895], ["Ho", 0.4918, 0.2413, 0.6781], ["O", 0.1589, 0.0022, 0.8936], ["O", 0.9831, 0.1638, 0.7583], ["O", 0.3352, 0.1855, 0.9643], ["Ho", 0.2171, 0.2438, 0.7363]]}, "definitions": "The barrier for holes is the channel's valence edge less the insulator's, and that for electrons is the insulator's conduction edge less the channel's. By our own rule, the glass's valence edge passes over one filled level for every 20 anions, which in oxides usually puts it 0.2 to 0.7 eV under the highest, and with nitrogen can put it further. Its conduction edge passes over up to as many empty levels that are spread over fewer than ten atoms.", "notes_on_the_results": {"caveats": ["Half or more of this design's stacks partly crystallised, so its mean barriers aren't those of a wholly amorphous insulator."]}, "run_times": ["r²SCAN and HSE06 on the channel's crystal in our DFT code (8 atoms): 8 s on 16 vCPUs (Intel Xeon).", "melt, quench and vibrations of the glass with PET-MAD, 6 runs (95 atoms): 888 to 1,069 s each on 4 vCPUs (Intel Xeon).", "r²SCAN relaxation of the glass in our DFT code, 6 runs (95 atoms): 86 to 418 s each on 16 vCPUs (AMD EPYC).", "levels of the glass in our DFT code, once with HSE06 and twice with dielectric-dependent PBE0, 6 runs (95 atoms): 182 to 625 s each on 16 vCPUs (AMD EPYC, Intel Xeon).", "melt and quench of the insulator on the channel with PET-MAD, 10 runs (270 atoms): 905 to 1,355 s each on 16 vCPUs (AMD EPYC, Intel Xeon).", "r²SCAN relaxation of the stack in our DFT code, 10 runs (366 atoms): 257 to 642 s each on 16 vCPUs (AMD EPYC, Intel Xeon)."]}